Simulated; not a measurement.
{"formula": "SbP2", "space_group": "C2/m", "property": "one free layer's structure and bands, and the energy to peel it off the crystal", "method": {"name": "r²SCAN+rVV10", "program": "dft", "known_error": "In our tests its exfoliation energies lay within the wide scatter of measurements for three crystals and 35% under the one measurement for a fourth, and of gapless layers only graphene has been compared, whose work function it put 0.3 eV too low."}, "notes": ["The layer's values leave out spin–orbit coupling.", "The layer was relaxed with about 14 Å of vacuum between its images, keeping its symmetry, and wasn't tested for distortions or unstable vibrations. Its cell is converged to about 0.3% by its stress, with any steps made between relaxations in fixed cells.", "The space group and the ground state are the bulk crystal's, as are the sizes of the errors in the later notes, though their warnings about the method hold for the layer too."], "caution": "Some of these results are doubtful; see the notes after them.", "values": {"exfoliation_energy_meV_per_Å2": 22.3, "exfoliation_energy_meV_per_atom": 101, "layer_band_gap_eV": 0.0, "layer_states_at_fermi_level_per_eV_per_atom": 0.08, "layer_work_function_eV": 4.97, "layer_magnetic_order": "none", "layer_thickness_between_outermost_nuclei_Å": 2.66, "layer_strain_when_freed_percent": 0.3, "layer_spacing_in_the_crystal_Å": 5.44, "shortest_contact_between_layers_Å": 3.59}, "structure": {"free_layer": {"layer_group_in_its_standard_setting": "p2/m11", "cell": {"a": 3.224, "b": 8.507, "gamma": 90.0}, "columns": ["element", "x", "y", "height_Å"], "atoms": [["Sb", 0.0, 0.1361, -0.829], ["Sb", 0.0, 0.8639, 0.829], ["P", 0.0, 0.6973, -1.33], ["P", 0.5, 0.5247, -1.089], ["P", 0.5, 0.4753, 1.089], ["P", 0.0, 0.3027, 1.33]], "relaxed_in": "r²SCAN+rVV10"}, "bulk_crystal": {"cell": {"a": 11.776, "b": 3.213, "c": 8.485, "beta": 112.56}, "sites": [["Sb", "4i", 0.073, 0, 0.1794], ["P", "4i", 0.1273, 0, 0.7612], ["P", "4i", 0.3982, 0, 0.4261]], "relaxed_in": "r²SCAN+rVV10", "starting_structure": "a calculated one from the Alexandria database"}}, "ground_state": {"method": "r²SCAN+rVV10", "program": "dft", "energy_above_hull_meV_per_atom": 53, "magnetic_order": "none"}, "notes_on_the_results": {"notes": ["The shortest contact between the crystal's layers is Sb–P, which may be partly a chemical bond, unlike those in the van der Waals crystals of our tests."]}, "run_times": {"this_property": ["r²SCAN+rVV10 single point, 9 runs (6 atoms, 1,428 k-points): 14 to 19 s each on 16 vCPUs (AMD EPYC), summing to 2.4 min.", "r²SCAN+rVV10 single point, 2 runs (6 atoms, 119 k-points, cell with vacuum): 13 to 15 s each on 4 vCPUs (AMD EPYC).", "r²SCAN+rVV10 relaxation in a fixed cell, 4 runs (6 atoms, 119 k-points, cell with vacuum): from 7 s (6 steps) to 15 s (7 steps) on 16 vCPUs (AMD EPYC), summing to 43 s.", "r²SCAN+rVV10 single point with band energies (6 atoms, 119 k-points, bands at 164 k-points, cell with vacuum): 10 s on 16 vCPUs (AMD EPYC).", "Together these used 55 vCPU-minutes."]}}